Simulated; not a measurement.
{"formula": "CdGaPS", "space_group": "R3m", "property": "refractive index and optical absorption", "method": {"name": "r²SCAN by independent particles, moved to HSE06's gap, without excitons, local fields, phonons or spin–orbit coupling", "program": "dft", "known_error": "In our tests on 54 crystals with direct gaps over 1.2 eV, it missed the refractive index measured below the gap by 3% on average, while Abbe numbers were about a quarter too high, and absorption near the edge was often only half the measured."}, "notes": ["The onsets share the error of HSE06's gap. In our tests on 150 semiconductors to which it gave 1 to 4 eV, HSE06 missed the measured gap by 0.3 eV on average, and was up to about 1 eV too narrow in ionic ones.", "The remaining notes are on the crystal's structure and ground state.", "The gap in r²SCAN is typically 20 to 30% too narrow, by our tests."], "structure": {"cell": {"a": 3.949, "c": 19.997}, "sites": [["Cd", "3a", 0, 0, 0], ["Ga", "3a", 0, 0, 0.4949], ["P", "3a", 0, 0, 0.1261], ["S", "3a", 0, 0, 0.6112]], "relaxed_in": "r²SCAN", "starting_structure": "a calculated one, made by putting other elements into a structure from the Materials Project or the Crystallography Open Database and relaxing it with the learned potential PET-OMat"}, "values": {"refractive_index_at_long_wavelengths": 2.67, "electronic_permittivity": 7.11, "refractive_index_at_589_nm": 2.96, "refractive_index_at_589_nm_by_polarisation": {"across c": 3.0, "along c": 2.89}, "birefringence_at_long_wavelengths": 0.012, "birefringence_at_589_nm": 0.105, "abbe_number": null, "onset_of_direct_absorption_at_1_per_μm_eV": 2.19, "onset_above_band_gap_eV": 0.06, "onset_of_direct_absorption_at_10_per_μm_eV": 3.06, "direct_absorption_at_589_nm_per_μm": 0, "efficiency_of_an_ideal_solar_cell_0.5_μm_thick_by_direct_absorption_percent": 17.7}, "ground_state": {"method": "r²SCAN", "program": "dft", "energy_above_hull_meV_per_atom": 39, "magnetic_order": "none"}, "notes_on_the_results": {"notes": ["Every transition is moved up by 0.45 eV, which makes the least direct gap 2.13 eV, as in HSE06. That is also its band gap.", "The transition across r²SCAN's least direct gap, at Γ, is allowed: its Kane energy 2|p|²/m is 8.45 eV, as a mean over polarisations (13 across c and 0.00 along c). That is summed over the 2 transitions within about 0.03 eV of the lowest.", "Some polarisation reaches 1 per μm at 2.16 eV, and at 2.45 eV all of them do, a spread of 0.29 eV. By axis, it is first reached at 2.16 eV across c and 2.45 eV along c.", "Up to 9 eV, the mean ε₂, smoothed, has peaks of 13 at 5.2 eV and 8.4 at 7.5 eV.", "The mean index rises by 0.2278 from 656 to 486 nm, for an Abbe number of 8.6, which doesn't count, since the crystal absorbs at or near those wavelengths.", "Sunlight (AM1.5G) offers 11.9 mA/cm² above the band gap of 2.13 eV, of which a film 500 nm thick on a mirror, with no reflection at its front, absorbs 10.5. With only the radiative loss of a perfect absorber with that gap, a film's efficiency would be 17.7%."]}, "run_times": {"this_property": ["HSE06 single point with band energies (4 atoms, 108 k-points, bands at 1 k-point): 11 s on 16 vCPUs (Intel Xeon).", "r²SCAN single point with independent-particle optics, 2 runs (4 atoms, 196 k-points): 7 s (1 k-point for the optics, 8 empty bands) and 67 s (18 empty bands) on 4 vCPUs (Intel Xeon).", "Together these used 7.9 vCPU-minutes."]}}